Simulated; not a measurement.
{"formula": "CaPdIn2", "space_group": "Cmcm", "property": "Raman spectrum", "method": {"name": "harmonic modes at Γ, from force constants by perturbation theory in r²SCAN", "program": "The DFT code, with our own scripts for the modes and their symmetries", "known_error": "In our tests on 8 metals, half of 23 measured Raman lines were met within 2.1%, but three were 13 to 15% off."}, "notes": ["The lines' areas aren't calculated.", "The k-points can move a metal's low modes far: in our tests a denser mesh raised one by half in one metal, and made a large imaginary one real in another."], "caution": "Some of these results are doubtful; see the notes after them.", "structure": {"cell": {"a": 4.471, "b": 10.432, "c": 7.799}, "sites": [["Ca", "4c", 0, 0.0659, 0.25], ["Pd", "4c", 0, 0.7836, 0.25], ["In", "8f", 0, 0.3548, 0.0532]], "relaxed_in": "r²SCAN", "starting_structure": "a calculated one from the Materials Project"}, "values": {"lines_allowed_by_symmetry": 12, "strongest_line_cm-1": null, "strongest_line_percent_of_area": null, "strongest_line_efficiency_1e-9_per_cm_per_sr": null, "total_efficiency_1e-9_per_cm_per_sr": null, "lines": [{"frequency_cm-1": 78, "symmetry": "B1g", "kinetic_energy_and_motion": "Pd 53%, In 47%"}, {"frequency_cm-1": 87, "symmetry": "B3g", "kinetic_energy_and_motion": "In 70%, Pd 24%"}, {"frequency_cm-1": 88, "symmetry": "Ag", "kinetic_energy_and_motion": "Pd 71%, In 17%"}, {"frequency_cm-1": 104, "symmetry": "B3g", "kinetic_energy_and_motion": "In 83%"}, {"frequency_cm-1": 109, "symmetry": "Ag", "kinetic_energy_and_motion": "In 82%"}, {"frequency_cm-1": 117, "symmetry": "B2g", "kinetic_energy_and_motion": "In 100%"}, {"frequency_cm-1": 132, "symmetry": "B1g", "kinetic_energy_and_motion": "Ca 58%, In 24%, Pd 18%"}, {"frequency_cm-1": 147, "symmetry": "Ag", "kinetic_energy_and_motion": "In 88%"}, {"frequency_cm-1": 149, "symmetry": "B3g", "kinetic_energy_and_motion": "Pd 51%, In 36%"}, {"frequency_cm-1": 160, "symmetry": "B3g", "kinetic_energy_and_motion": "Ca 77%"}, {"frequency_cm-1": 162, "symmetry": "B1g", "kinetic_energy_and_motion": "Ca 42%, In 29%, Pd 28%"}, {"frequency_cm-1": 190, "symmetry": "Ag", "kinetic_energy_and_motion": "Ca 77%"}], "optical_modes_by_where_symmetry_allows_them": {"Raman": "4Ag + 3B1g + B2g + 4B3g", "infrared": "3B1u + 3B2u + 2B3u", "neither Raman nor infrared": "Au"}}, "ground_state": {"method": "r²SCAN", "program": "dft", "energy_above_hull_meV_per_atom": 0, "magnetic_order": "none"}, "notes_on_the_results": {"notes": ["In r²SCAN the crystal has no gap, so any laser would be in resonance.", "A separate calculation of its harmonic spectrum, by frozen waves, found no imaginary mode at its own wavevectors."]}, "run_times": {"this_property": ["r²SCAN DFPT Γ-point phonons with their ground state (8 atoms, 540 k-points): 9.5 min on 16 vCPUs (AMD EPYC)."]}}